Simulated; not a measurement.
{"formula": "NaAu2", "space_group": "Fd-3m", "property": "phonon-limited electrical resistivity", "method": {"name": "Harmonic phonons and their coupling to the electrons by linear response in PBEsol, with spin–orbit coupling, and then the Boltzmann equation, whose result our own script scales to the converged plasma energy", "program": "dft", "known_error": "In our tests on 16 heavy metals it gave 0.6 to 1.3 times the measured resistivities, and typically 0.85 times."}, "notes": ["The mesh of phonons stands for a supercell 11 Å wide. The electrons' smearing of 0.4 eV, with which the phonons were calculated, can hide a weak charge-density wave. For the sums over the Fermi surface, the phonons and their coupling were interpolated onto a much denser mesh.", "The wire is a square one along an edge of the cubic cell, whose walls scatter every electron diffusely. Wires in other directions may differ: in our two tests on cubic metals, they gave up to 7% more in NiAl, and about twice as much in ReO₃.", "In our tests on 19 superconductors, which were without spin–orbit coupling, λ in PBEsol missed the value inferred from experiment by a factor of 1.4 on average.", "It's in PBEsol since we don't run r²SCAN's linear response with spin–orbit coupling."], "caution": "Some of these results are doubtful; see the notes after them.", "structure": {"origin_choice": 2, "cell": {"a": 7.846}, "sites": [["Na", "8a", 0.125, 0.125, 0.125], ["Au", "16d", 0.5, 0.5, 0.5]], "relaxed_in": "r²SCAN", "starting_structure": "a measured one from the Crystallography Open Database"}, "values": {"resistivity_300K_microohm_cm": 9.2, "resistivity_rise_300K_percent_per_K": 0.34, "resistivity_77K_microohm_cm": 2.0, "resistivity_of_8nm_wire_along_best_of_three_axes_300K_microohm_cm": 32, "current_weighted_mean_free_path_300K_nm": 18, "drude_lifetime_300K_fs": 18, "electronic_thermal_conductivity_by_wiedemann_franz_300K_W_per_m_K": 80, "plasma_energy_eV": 5.4, "root_mean_square_fermi_speed_1e6_m_per_s": 0.93, "states_of_both_spins_at_fermi_level_per_eV_per_atom": 0.25, "electron_phonon_coupling_lambda": 0.23, "transport_electron_phonon_coupling": 0.23, "phonon_energy_below_which_half_of_the_transport_coupling_lies_meV": 7.8, "phonon_energy_below_which_half_of_the_resistivity_at_77K_lies_meV": 7.7}, "ground_state": {"method": "r²SCAN", "program": "dft", "energy_above_hull_meV_per_atom": 0, "magnetic_order": "none"}, "notes_on_the_results": {"notes": ["The values aren't for the structure given, but for the one to which it relaxes again in PBEsol without spin–orbit coupling, where its volume is 1.8% smaller.", "In μΩ cm, the resistivity is 1207 times the transport coupling, λ_tr, over the square of the plasma energy in eV, times 0.99 for how fully 300 K excites the phonons, and times 0.99 for the rest: the current favours the states that scatter least, and the bands change within kT of the Fermi level. The rise with temperature and the value at 77 K are by Ziman's formula, which at 77 K lay 10 to 80% above the full Boltzmann equation in our tests.", "The mean free path isn't scaled to the converged plasma energy, and its convergence with the mesh for the Fermi surface wasn't checked. With an eighth of the points on the mesh for the Fermi surface, the resistivity comes out 10% higher, and the wire's differs by 3%. That is usually mostly the coarser mesh's own error, and no error bar. The full mesh's density of states is within 3% of the converged one. The phonons' own mesh wasn't refined.", "The remaining notes are on the crystal's structure and ground state.", "Learned potentials relaxed some other structures of this formula and put them higher, and DFT didn't calculate them, so one may still be lower."]}, "run_times": {"this_property": ["PBEsol single point, 2 runs (6 atoms): 5 s (4×4×4 k-mesh) and 8 s (9×9×9 k-mesh) on 4 vCPUs (Intel Xeon).", "PBEsol relaxation (6 atoms, 7×7×7 k-mesh, 5 steps): 11 s on 4 vCPUs (Intel Xeon).", "PBEsol+SOC DFPT electron–phonon coupling with its ground state, Boltzmann resistivity and Eliashberg equations (6 atoms, 6×6×6 k-mesh, 2×2×2 q-mesh, 16×16×16 fine k- and q-mesh): 7.1 min on 60 vCPUs (Intel Xeon).", "Together these used 7.2 vCPU-hours."]}}